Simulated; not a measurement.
{"formula": "Mn3PtO8", "space_group": "R-3m", "property": "electric field gradients and quadrupole couplings", "method": {"name": "r²SCAN+U+rVV10 (U = 1.7 eV on Mn)", "program": "dft", "known_error": "In our tests on 74 crystals, none a known magnet or with a U, 83 quadrupole couplings lay typically 10% from the measured ones, but small ones can be far off, and in four salts with nearly degenerate d orbitals Fe's Mössbauer splittings were mostly 1.6 to 3 times too large."}, "notes": ["The gradients are for atoms at rest. Vzz is the tensor's principal value of largest size. A coupling is the size of eQVzz/h, for the isotope's tabulated quadrupole moment Q (Stone, IAEA, INDC(NDS)-0833, 2021). A site's number counts its element's sites in the structure's order.", "Spin–orbit coupling is left out, which can move the gradients at and beside Pt. In our tests it moved some heavy elements' by next to nothing, and Bi's in Bi₂Se₃ by over half.", "The gradients are those of the magnetic state, whose order, uneven filling of the orbitals or slight distortion can give a site a gradient or an asymmetry that the structure's symmetry forbids. Where it makes a site's atoms differ, the largest is given. An NQR line leaves out the hyperfine field of that order, which would split it.", "The remaining notes are on the crystal's structure and ground state.", "In our tests on oxides, the gap in r²SCAN with a U missed measured ones by 0.5 eV on average, and was about as often too wide as too narrow.", "With spin–orbit coupling a gap in r²SCAN+U+rVV10 is usually too narrow, so it needn't be nearer the real one than the gap without.", "r²SCAN+U+rVV10 can choose the wrong magnetic order, or give one to a crystal that really has none."], "caution": "Some of these results are doubtful; see the notes after them.", "values": {"sites": {"Mn": {"Vzz_1e21_V_per_m2": 2.11, "asymmetry": 0.37, "Vzz_axis": "along c", "isotope": "55Mn", "quadrupole_coupling_size_MHz": 16.9, "highest_NQR_line_MHz": 4.94}, "Pt": {"Vzz_1e21_V_per_m2": null}, "O1": {"Vzz_1e21_V_per_m2": -4.15, "asymmetry": 0.0, "isotope": "17O", "quadrupole_coupling_size_MHz": 2.57, "highest_NQR_line_MHz": 0.771}, "O2": {"Vzz_1e21_V_per_m2": 5.69, "asymmetry": 0.95, "isotope": "17O", "quadrupole_coupling_size_MHz": 3.52, "highest_NQR_line_MHz": 0.938}}}, "structure": {"cell": {"a": 5.857, "c": 13.121}, "sites": [["Mn", "9d", 0.5, 0, 0.5], ["Pt", "3b", 0, 0, 0.5], ["O", "6c", 0, 0, 0.2385], ["O", "18h", 0.1597, 0.8403, 0.0939]], "relaxed_in": "r²SCAN+U+rVV10 (U = 1.7 eV on Mn)", "starting_structure": "a calculated one from the Alexandria database"}, "ground_state": {"method": "r²SCAN+U+rVV10", "program": "dft", "energy_above_hull_meV_per_atom": 98, "magnetic_order": "ferromagnetic", "kind_of_order_is_decided_in_this_method": false}, "notes_on_the_results": {"notes": ["In 10²¹ V/m², Vzz comes out as −5.11 (asymmetry 0.00) at Pt. That isn't given as a value, since it's what is left of large parts that cancel, on which our codes have disagreed.", "By Löwdin's projections, Mn's d orbitals hold 4.96 electrons, and dxy + dx²−y² − (dxz + dyz)/2 − dz² is −0.03, with z along the axis of Vzz. These counts move charge from anions to cations, so they compare only between sites with like neighbours, and to about 0.03 electron. A positive imbalance makes Vzz more positive, but uneven p orbitals, which aren't counted, often outweigh it.", "Where the asymmetry is near 1, Vzz's sign and axis say little.", "The remaining notes are on the crystal's structure and ground state.", "The magnetic order is undecided, since the lowest states are too close to rank with confidence.", "The gap depends on the order: in r²SCAN+U+rVV10 and on the same k-points, another state, with opposed spins and no net moment, has a gap that is 0.33 eV wider."]}, "run_times": {"this_property": ["r²SCAN+U+rVV10 single point with electric field gradients (12 atoms, 400 k-points, spin-polarised): 20 s on 16 vCPUs (AMD EPYC).", "r²SCAN+U+rVV10 single point (12 atoms, 400 k-points, spin-polarised): 19 s on 16 vCPUs (AMD EPYC).", "Together these used 10 vCPU-minutes."]}}